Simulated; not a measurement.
{"formula": "BiAs2S4", "space_group": "P1", "property": "Raman spectrum", "method": {"name": "harmonic modes at Γ, from force constants by displacements in r²SCAN+rVV10, and Born charges and Raman tensors by perturbation theory in r²SCAN, with Placzek's formula for a powder's areas at 532 nm and 300 K, off resonance", "program": "The DFT code, with our own scripts for the modes, their symmetries and their areas", "known_error": "In our tests on 40 insulators, half of 110 measured Raman lines were met within 1.4%, and nine in ten within 7%; the line of largest area was the one that is measured strongest in 8 of 10 crystals (whose spectra we took from memory), and no efficiency was set against a measured one."}, "notes": ["Strongest means of largest area. Widths aren't calculated, and a narrow line may stand taller.", "Only a few kinds of bond are examined in naming a mode's motion, so it may also stretch others.", "The vibrations are calculated without spin–orbit coupling, which can shift them with such heavy atoms.", "Stability away from Γ wasn't calculated.", "The remaining notes are on the crystal's structure and ground state.", "Without spin–orbit coupling, the gap in r²SCAN+rVV10 of a compound of Pb, Bi or Po can be far wider than the real one, as it is in PbTe and Bi₂Te₃.", "With spin–orbit coupling a gap in r²SCAN+rVV10 is usually too narrow, so it needn't be nearer the real one than the gap without."], "caution": "Some of these results are doubtful; see the notes after them.", "values": {"lines_allowed_by_symmetry": 39, "strongest_line_cm-1": 98, "strongest_line_percent_of_area": 6, "strongest_line_efficiency_1e-9_per_cm_per_sr": 2700, "total_efficiency_1e-9_per_cm_per_sr": 49000, "lines": [{"frequency_cm-1": 33, "symmetry": "A", "area_percent_of_strongest": null, "kinetic_energy_and_motion": "Bi 74%"}, {"frequency_cm-1": 51, "symmetry": "A", "area_percent_of_strongest": 92, "kinetic_energy_and_motion": "As 63%, S 24%"}, {"frequency_cm-1": 56, "symmetry": "A", "area_percent_of_strongest": 66, "kinetic_energy_and_motion": "As 56%, Bi 25%, S 19%"}, {"frequency_cm-1": 61, "symmetry": "A", "area_percent_of_strongest": 48, "kinetic_energy_and_motion": "As 39%, Bi 38%, S 23%"}, {"frequency_cm-1": 61, "symmetry": "A", "area_percent_of_strongest": 52, "kinetic_energy_and_motion": "Bi 63%, As 20%, S 17%"}, {"frequency_cm-1": 68, "symmetry": "A", "area_percent_of_strongest": 87, "kinetic_energy_and_motion": "Bi 44%, As 36%, S 20%"}, {"frequency_cm-1": 70, "symmetry": "A", "area_percent_of_strongest": 48, "kinetic_energy_and_motion": "Bi 53%, S 25%, As 22%"}, {"frequency_cm-1": 80, "symmetry": "A", "area_percent_of_strongest": 56, "kinetic_energy_and_motion": "Bi 54%, As 24%, S 22%"}, {"frequency_cm-1": 87, "symmetry": "A", "area_percent_of_strongest": 36, "kinetic_energy_and_motion": "S 63%, As 30%"}, {"frequency_cm-1": 98, "symmetry": "A", "area_percent_of_strongest": 100, "kinetic_energy_and_motion": "S 57%, As 26%, Bi 17%"}, {"frequency_cm-1": 106, "symmetry": "A", "area_percent_of_strongest": 30, "kinetic_energy_and_motion": "As 47%, S 37%, Bi 16%"}, {"frequency_cm-1": 117, "symmetry": "A", "area_percent_of_strongest": 26, "kinetic_energy_and_motion": "S 57%, As 39%"}, {"frequency_cm-1": 119, "symmetry": "A", "area_percent_of_strongest": 21, "kinetic_energy_and_motion": "S 50%, As 46%"}, {"frequency_cm-1": 121, "symmetry": "A", "area_percent_of_strongest": 38, "kinetic_energy_and_motion": "S 54%, As 42%"}, {"frequency_cm-1": 125, "symmetry": "A", "area_percent_of_strongest": 42, "kinetic_energy_and_motion": "S 76%, As 19%; bends As₃S₅ groups"}, {"frequency_cm-1": 137, "symmetry": "A", "area_percent_of_strongest": 26, "kinetic_energy_and_motion": "S 57%, As 38%; bends As₃S₅ groups"}, {"frequency_cm-1": 144, "symmetry": "A", "area_percent_of_strongest": 23, "kinetic_energy_and_motion": "S 49%, As 47%; bends As₃S₅ groups"}, {"frequency_cm-1": 147, "symmetry": "A", "area_percent_of_strongest": 63, "kinetic_energy_and_motion": "S 64%, As 33%"}, {"frequency_cm-1": 159, "symmetry": "A", "area_percent_of_strongest": 62, "kinetic_energy_and_motion": "S 73%, As 26%; bends As₃S₅ groups"}, {"frequency_cm-1": 169, "symmetry": "A", "area_percent_of_strongest": 9, "kinetic_energy_and_motion": "As 60%, S 38%; bends As₃S₅ groups"}, {"frequency_cm-1": 184, "symmetry": "A", "area_percent_of_strongest": 55, "kinetic_energy_and_motion": "S 80%, As 16%; stretches Bi–S"}, {"frequency_cm-1": 203, "symmetry": "A", "area_percent_of_strongest": 48, "kinetic_energy_and_motion": "S 85%; bends As₃S₅ groups"}, {"frequency_cm-1": 208, "symmetry": "A", "area_percent_of_strongest": 63, "kinetic_energy_and_motion": "S 82%, As 15%; stretches Bi–S"}, {"frequency_cm-1": 214, "symmetry": "A", "area_percent_of_strongest": 60, "kinetic_energy_and_motion": "S 89%; bends As₃S₅ groups"}, {"frequency_cm-1": 224, "symmetry": "A", "area_percent_of_strongest": 86, "kinetic_energy_and_motion": "S 60%, As 38%"}, {"frequency_cm-1": 229, "symmetry": "A", "area_percent_of_strongest": 16, "kinetic_energy_and_motion": "S 88%; stretches Bi–S"}, {"frequency_cm-1": 236, "symmetry": "A", "area_percent_of_strongest": 33, "kinetic_energy_and_motion": "As 52%, S 47%"}, {"frequency_cm-1": 249, "symmetry": "A", "area_percent_of_strongest": 90, "kinetic_energy_and_motion": "S 86%; stretches Bi–S"}, {"frequency_cm-1": 262, "symmetry": "A", "area_percent_of_strongest": 31, "kinetic_energy_and_motion": "S 88%; stretches Bi–S"}, {"frequency_cm-1": 275, "symmetry": "A", "area_percent_of_strongest": 100, "kinetic_energy_and_motion": "S 80%, As 19%; stretches As–S"}, {"frequency_cm-1": 281, "symmetry": "A", "area_percent_of_strongest": 65, "kinetic_energy_and_motion": "S 83%; stretches Bi–S"}, {"frequency_cm-1": 305, "symmetry": "A", "area_percent_of_strongest": 16, "kinetic_energy_and_motion": "S 88%; stretches Bi–S"}, {"frequency_cm-1": 312, "symmetry": "A", "area_percent_of_strongest": 23, "kinetic_energy_and_motion": "S 71%, As 28%; stretches As–S antisymmetrically"}, {"frequency_cm-1": 325, "symmetry": "A", "area_percent_of_strongest": 35, "kinetic_energy_and_motion": "S 76%, As 23%; stretches As–S antisymmetrically"}, {"frequency_cm-1": 343, "symmetry": "A", "area_percent_of_strongest": 24, "kinetic_energy_and_motion": "S 80%, As 20%; stretches As–S"}, {"frequency_cm-1": 349, "symmetry": "A", "area_percent_of_strongest": 40, "kinetic_energy_and_motion": "S 73%, As 27%; stretches As–S"}, {"frequency_cm-1": 371, "symmetry": "A", "area_percent_of_strongest": 24, "kinetic_energy_and_motion": "S 78%, As 22%; stretches As–S"}, {"frequency_cm-1": 373, "symmetry": "A", "area_percent_of_strongest": 27, "kinetic_energy_and_motion": "S 77%, As 23%; stretches As–S"}, {"frequency_cm-1": 390, "symmetry": "A", "area_percent_of_strongest": 24, "kinetic_energy_and_motion": "S 74%, As 26%; stretches As–S"}], "optical_modes_by_where_symmetry_allows_them": {"Raman and infrared": "39A"}, "mean_electronic_permittivity": 9.54}, "structure": {"cell": {"a": 7.033, "b": 7.358, "c": 7.817, "alpha": 98.87, "beta": 109.88, "gamma": 108.39}, "sites": [["Bi", "1a", 0, 0, 0], ["Bi", "1a", 0.2053, 0.4585, 0.7309], ["As", "1a", 0.1472, 0.7736, 0.4078], ["As", "1a", 0.626, 0.3143, 0.3332], ["As", "1a", 0.6443, 0.2437, 0.8476], ["As", "1a", 0.6498, 0.6596, 0.4596], ["S", "1a", 0.2532, 0.7986, 0.1764], ["S", "1a", 0.3595, 0.2219, 0.5792], ["S", "1a", 0.3915, 0.2979, 0.0425], ["S", "1a", 0.5547, 0.9369, 0.8821], ["S", "1a", 0.8205, 0.8031, 0.2839], ["S", "1a", 0.863, 0.1572, 0.693], ["S", "1a", 0.9212, 0.6924, 0.7318], ["S", "1a", 0.9773, 0.4051, 0.3378]], "relaxed_in": "r²SCAN+rVV10", "starting_structure": "a calculated one from the Alexandria database"}, "ground_state": {"method": "r²SCAN+rVV10", "program": "dft", "energy_above_hull_meV_per_atom": 90, "magnetic_order": "none"}, "notes_on_the_results": {"notes": ["Its lines under 50 cm⁻¹ aren't counted among the strongest, in the shares or in the efficiencies. They lie close to the laser's own line, and their areas go nearly as the inverse square of an unsure frequency. As calculated, and in percent of the strongest line above 50 cm⁻¹, the area is 373 at 33 cm⁻¹.", "The line at 275 cm⁻¹ is 100% as strong as the strongest, so a small error could make them change places.", "In the vibration at 98 cm⁻¹, with the largest move of an atom taken as 0.1 Å, the first-order changes of length include 0.00 to +0.02 Å for As–S (2.19 to 2.48 Å long, and changing most at 2.42) and −0.04 to +0.04 Å for Bi–S (2.60 to 3.02 Å long, and changing most at 2.80).", "For the three strongest lines above 50 cm⁻¹, the sites with at least 15% of the kinetic energy are: S3 (27%) and As3 (20%) in the A line at 98 cm⁻¹; S8 (50%) and As2 (16%) in the A line at 275 cm⁻¹; As1 (26%) and As4 (21%) in the A line at 51 cm⁻¹. An element's sites are numbered in the structure's order.", "With a least direct gap of only 1.54 eV in r²SCAN+rVV10, the Raman strengths are rough, and in our test a gap of 1.2 eV gave ZnO the wrong strongest line. They grow fast as a gap narrows, so any error in the gap shows in them, and a laser of 2.33 eV that is near the real gap, or above it, gives other strengths, by resonance.", "Polar modes are given at their transverse frequencies, with only the Raman area that is scattered within about 15 cm⁻¹ of those. Their longitudinal and oblique waves scatter at other frequencies, up to 397 cm⁻¹, and are left out of the lines, the total and the shares."]}, "run_times": {"this_property": ["r²SCAN+rVV10 finite-difference Γ-point phonons with their ground state (14 atoms, 48 k-points): 17 s on one H100 GPU.", "r²SCAN DFPT permittivity and Born charges with their ground state (14 atoms, 48 k-points, further k-points of its own for the field's response): 74 s on 16 vCPUs (AMD EPYC).", "r²SCAN DFPT Raman tensors and χ⁽²⁾ with their ground state (14 atoms, 36 k-points, 4×4×4 k-mesh for the density and further k-points of its own for the field's response): 14 min on 16 vCPUs (AMD EPYC).", "Together these used 4.0 vCPU-hours and 17 s of an H100."]}}